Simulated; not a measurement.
{"material": "amorphous Ta₀.₇Pr₀.₃O₂.₂ on GaN", "family": "amorphous insulators on GaN and silicon carbide", "design": {"channel": "GaN", "host": "Ta", "guest": "Pr", "share": 0.3, "nitrogen": 0}, "what": "one periodic stack of amorphous Ta₀.₇Pr₀.₃O₂.₂ and GaN(0001), with two interfaces", "formula": "Ga120Pr9Ta21H18N120O75", "method": "Quenched from the melt with the learned potential PET-MAD, and partly relaxed in r²SCAN (our DFT code) with the channel's inner planes held. The barriers use this stack's line-up, HSE06 edges for the channel, and dielectric-dependent PBE0 edges for the vibrating glass. The channel is two mirrored halves, whose backs are capped with hydrogen and face each other across a gap.", "check_against_measurements": {"summary": "Barriers for holes were compared with 18 photoemission values from three groups, mostly of simple oxides on GaN. A change of insulator within one group's values was 0.63 eV off, against 1.03 eV for predicting no change, but among the metal oxides alone it was hardly better than predicting no change. Barriers for electrons failed the same check (1.6 eV off, no better than no change), and oxynitrides, the interface's own dipole and the other properties are unchecked.", "properties": {"barrier for holes": {"bar": "missed, with an error in a change of 0.63 eV, where 0.5 was allowed and predicting no change gives 1.03", "least_change_taken_as_resolved": "0.65 eV"}}, "failed": {"barrier for electrons": "an error in a change of 1.63 eV, against a bar of 0.50 and 1.60 for predicting no change"}}, "known_limit": "Against 12 measured cases on GaN and SiC, ten of this method's conduction edges were within about 0.8 eV, as often high as low. MgO's was about 3 eV too low, and that of an oxide of Al and Ti 1.5 eV too high. So a change in the barrier for electrons between insulators was no better than predicting none. Where our DFT code holds a lanthanide's 4f shell in the core, it uses pslibrary's PAW files with an added f projector. That projector was set by agreement with VASP, so a repeat in VASP isn't wholly independent.", "caveats": ["The learned potential treated Pr as La. DFT has Pr with its 4f shell in the core, so the edges leave out any 4f levels.", "By our own rule, a cell is partly crystallised if its cations' strongest Bragg peak is over half a perfect crystal's. Glassy ones have 0.15 to 0.4 of it, and some lie between.", "The hybrid's gaps of these glasses can miss those of real films by about 2 eV either way. Silica's is 9.9 eV against a measured 8.9 (Afanas'ev and Stesmans, 2000), and MgO's barriers on GaN are 2.3 eV for holes and 0.1 for electrons, against a measured 1.2 and 2.8 (Supardan and colleagues, 2019)."], "against_photoemission": "This very pair wasn't compared. In the check's Ta₂O₅ on GaN, the insulator's conduction edge over the channel's valence edge is 0.78 eV above one group's measured value, and the barrier for holes is 0.44 eV above one group's measured value. This design may miss by another amount.", "quench_ps": 13.8, "partly_crystallised": false, "strongest_bragg_peak_of_the_cations": 0.264, "barriers_ev": {"electrons": 1.288, "holes": 1.207}, "r2scan_gap_at_one_k_point_ev": 2.357, "largest_force_left_ev_angstrom": 0.526, "structure_from_learned_potential": {"lattice_angstrom": [[9.567, 5.524, 0.0], [-9.567, 5.524, 0.0], [0.0, 0.0, 45.302]], "sites_fractional": [["Ga", 0.9991, 0.4982, 0.6175], ["Ga", 0.1649, 0.8341, 0.6185], ["Ga", 0.9991, 0.0014, 0.6187], ["Ga", 0.1716, 0.3372, 0.6188], ["Ga", 0.3285, 0.6661, 0.6168], ["Ga", 0.3316, 0.1679, 0.6212], ["Ga", 0.5008, 0.4994, 0.6187], ["Ga", 0.6685, 0.8293, 0.615], ["Ga", 0.4974, 0.9969, 0.6198], ["Ga", 0.6687, 0.3329, 0.6201], ["Ga", 0.8335, 0.6652, 0.6181], ["Ga", 0.8259, 0.1597, 0.6218], ["N", 0.1635, 0.6676, 0.6038], ["N", 0.3332, 0.0011, 0.6063], ["N", 0.1671, 0.1683, 0.605], ["N", 0.3357, 0.5015, 0.6042], ["N", 0.4989, 0.8318, 0.6046], ["N", 0.4992, 0.3318, 0.6061], ["N", 0.667, 0.6615, 0.6041], ["N", 0.8339, 0.0015, 0.6044], ["N", 0.6639, 0.1632, 0.6058], ["N", 0.8334, 0.4989, 0.6042], ["N", 0.9987, 0.8351, 0.6049], ["N", 0.997, 0.3277, 0.6073], ["Ga", 0.166, 0.667, 0.5612], ["Ga", 0.3337, 0.0007, 0.5625], ["Ga", 0.1673, 0.1669, 0.5622], ["Ga", 0.3338, 0.4998, 0.5615], ["Ga", 0.4995, 0.8336, 0.5615], ["Ga", 0.4998, 0.3327, 0.5626], ["Ga", 0.6667, 0.6651, 0.5612], ["Ga", 0.8345, 0.0016, 0.5616], ["Ga", 0.6666, 0.1663, 0.5626], ["Ga", 0.8329, 0.4995, 0.5617], ["Ga", 0.9998, 0.8338, 0.5618], ["Ga", 0.9992, 0.3317, 0.5627], ["N", 0.0, 0.5, 0.5479], ["N", 0.1667, 0.8333, 0.5479], ["N", 0.0, 0.0, 0.5479], ["N", 0.1667, 0.3333, 0.5479], ["N", 0.3333, 0.6667, 0.5479], ["N", 0.3333, 0.1667, 0.5479], ["N", 0.5, 0.5, 0.5479], ["N", 0.6667, 0.8333, 0.5479], ["N", 0.5, 0.0, 0.5479], ["N", 0.6667, 0.3333, 0.5479], ["N", 0.8333, 0.6667, 0.5479], ["N", 0.8333, 0.1667, 0.5479], ["Ga", 0.0, 0.5, 0.5047], ["Ga", 0.1667, 0.8333, 0.5047], ["Ga", 0.0, 0.0, 0.5047], ["Ga", 0.1667, 0.3333, 0.5047], ["Ga", 0.3333, 0.6667, 0.5047], ["Ga", 0.3333, 0.1667, 0.5047], ["Ga", 0.5, 0.5, 0.5047], ["Ga", 0.6667, 0.8333, 0.5047], ["Ga", 0.5, 0.0, 0.5047], ["Ga", 0.6667, 0.3333, 0.5047], ["Ga", 0.8333, 0.6667, 0.5047], ["Ga", 0.8333, 0.1667, 0.5047], ["N", 0.1667, 0.6667, 0.4906], ["N", 0.3333, 1.0, 0.4906], ["N", 0.1667, 0.1667, 0.4906], ["N", 0.3333, 0.5, 0.4906], ["N", 0.5, 0.8333, 0.4906], ["N", 0.5, 0.3333, 0.4906], ["N", 0.6667, 0.6667, 0.4906], ["N", 0.8333, 1.0, 0.4906], ["N", 0.6667, 0.1667, 0.4906], ["N", 0.8333, 0.5, 0.4906], ["N", 0.0, 0.8333, 0.4906], ["N", 1.0, 0.3333, 0.4906], ["Ga", 0.1667, 0.6667, 0.4474], ["Ga", 0.3333, 1.0, 0.4474], ["Ga", 0.1667, 0.1667, 0.4474], ["Ga", 0.3333, 0.5, 0.4474], ["Ga", 0.5, 0.8333, 0.4474], ["Ga", 0.5, 0.3333, 0.4474], ["Ga", 0.6667, 0.6667, 0.4474], ["Ga", 0.8333, 1.0, 0.4474], ["Ga", 0.6667, 0.1667, 0.4474], ["Ga", 0.8333, 0.5, 0.4474], ["Ga", 0.0, 0.8333, 0.4474], ["Ga", 1.0, 0.3333, 0.4474], ["N", 0.0, 0.5, 0.4332], ["N", 0.1667, 0.8333, 0.4332], ["N", 0.0, 0.0, 0.4332], ["N", 0.1667, 0.3333, 0.4332], ["N", 0.3333, 0.6667, 0.4332], ["N", 0.3333, 0.1667, 0.4332], ["N", 0.5, 0.5, 0.4332], ["N", 0.6667, 0.8333, 0.4332], ["N", 0.5, 0.0, 0.4332], ["N", 0.6667, 0.3333, 0.4332], ["N", 0.8333, 0.6667, 0.4332], ["N", 0.8333, 0.1667, 0.4332], ["Ga", 0.0, 0.5, 0.39], ["Ga", 0.1667, 0.8333, 0.39], ["Ga", 0.0, 0.0, 0.39], ["Ga", 0.1667, 0.3333, 0.39], ["Ga", 0.3333, 0.6667, 0.39], ["Ga", 0.3333, 0.1667, 0.39], ["Ga", 0.5, 0.5, 0.39], ["Ga", 0.6667, 0.8333, 0.39], ["Ga", 0.5, 0.0, 0.39], ["Ga", 0.6667, 0.3333, 0.39], ["Ga", 0.8333, 0.6667, 0.39], ["Ga", 0.8333, 0.1667, 0.39], ["N", 0.1667, 0.6667, 0.3759], ["N", 0.3333, 1.0, 0.3759], ["N", 0.1667, 0.1667, 0.3759], ["N", 0.3333, 0.5, 0.3759], ["N", 0.5, 0.8333, 0.3759], ["N", 0.5, 0.3333, 0.3759], ["N", 0.6667, 0.6667, 0.3759], ["N", 0.8333, 1.0, 0.3759], ["N", 0.6667, 0.1667, 0.3759], ["N", 0.8333, 0.5, 0.3759], ["N", 0.0, 0.8333, 0.3759], ["N", 1.0, 0.3333, 0.3759], ["H", 0.3333, 1.0, 0.3534], ["H", 0.1667, 0.1667, 0.3534], ["H", 0.3333, 0.5, 0.3534], ["H", 0.5, 0.8333, 0.3534], ["H", 0.6667, 0.6667, 0.3534], ["H", 0.6667, 0.1667, 0.3534], ["H", 0.8333, 0.5, 0.3534], ["H", 0.0, 0.8333, 0.3534], ["H", 1.0, 0.3333, 0.3534], ["Ga", 0.9998, 0.503, 0.9992], ["Ga", 0.1668, 0.833, 0.9991], ["Ga", 0.0032, 0.0017, 0.9979], ["Ga", 0.1663, 0.3292, 0.9997], ["Ga", 0.3288, 0.6614, 0.0008], ["Ga", 0.3359, 0.1652, 0.9999], ["Ga", 0.5013, 0.5014, 0.0006], ["Ga", 0.6673, 0.8331, 0.0022], ["Ga", 0.4994, 0.9995, 0.0034], ["Ga", 0.6663, 0.3345, 0.0016], ["Ga", 0.8337, 0.6688, 0.0001], ["Ga", 0.8337, 0.1713, 0.999], ["N", 0.1652, 0.6671, 0.0141], ["N", 0.33, 0.9975, 0.0149], ["N", 0.1674, 0.1642, 0.0136], ["N", 0.332, 0.4961, 0.0148], ["N", 0.4976, 0.8294, 0.0142], ["N", 0.4987, 0.3334, 0.0141], ["N", 0.6673, 0.6656, 0.0149], ["N", 0.8375, 0.0057, 0.0131], ["N", 0.6677, 0.1674, 0.0151], ["N", 0.834, 0.5027, 0.0145], ["N", 0.0014, 0.8365, 0.0136], ["N", 0.003, 0.3368, 0.0131], ["Ga", 0.1661, 0.6668, 0.0571], ["Ga", 0.3318, 0.9994, 0.0576], ["Ga", 0.1665, 0.166, 0.0569], ["Ga", 0.333, 0.499, 0.0574], ["Ga", 0.4994, 0.8321, 0.0576], ["Ga", 0.4995, 0.3332, 0.0573], ["Ga", 0.667, 0.6659, 0.0577], ["Ga", 0.8352, 0.0019, 0.0568], ["Ga", 0.6677, 0.1672, 0.0578], ["Ga", 0.834, 0.5009, 0.0573], ["Ga", 0.0006, 0.8343, 0.0568], ["Ga", 0.0008, 0.3342, 0.0567], ["N", 0.0, 0.5, 0.0715], ["N", 0.1667, 0.8333, 0.0715], ["N", 0.0, 0.0, 0.0715], ["N", 0.1667, 0.3333, 0.0715], ["N", 0.3333, 0.6667, 0.0715], ["N", 0.3333, 0.1667, 0.0715], ["N", 0.5, 0.5, 0.0715], ["N", 0.6667, 0.8333, 0.0715], ["N", 0.5, 0.0, 0.0715], ["N", 0.6667, 0.3333, 0.0715], ["N", 0.8333, 0.6667, 0.0715], ["N", 0.8333, 0.1667, 0.0715], ["Ga", 0.0, 0.5, 0.1147], ["Ga", 0.1667, 0.8333, 0.1147], ["Ga", 0.0, 0.0, 0.1147], ["Ga", 0.1667, 0.3333, 0.1147], ["Ga", 0.3333, 0.6667, 0.1147], ["Ga", 0.3333, 0.1667, 0.1147], ["Ga", 0.5, 0.5, 0.1147], ["Ga", 0.6667, 0.8333, 0.1147], ["Ga", 0.5, 0.0, 0.1147], ["Ga", 0.6667, 0.3333, 0.1147], ["Ga", 0.8333, 0.6667, 0.1147], ["Ga", 0.8333, 0.1667, 0.1147], ["N", 0.1667, 0.6667, 0.1288], ["N", 0.3333, 1.0, 0.1288], ["N", 0.1667, 0.1667, 0.1288], ["N", 0.3333, 0.5, 0.1288], ["N", 0.5, 0.8333, 0.1288], ["N", 0.5, 0.3333, 0.1288], ["N", 0.6667, 0.6667, 0.1288], ["N", 0.8333, 1.0, 0.1288], ["N", 0.6667, 0.1667, 0.1288], ["N", 0.8333, 0.5, 0.1288], ["N", 0.0, 0.8333, 0.1288], ["N", 1.0, 0.3333, 0.1288], ["Ga", 0.1667, 0.6667, 0.172], ["Ga", 0.3333, 1.0, 0.172], ["Ga", 0.1667, 0.1667, 0.172], ["Ga", 0.3333, 0.5, 0.172], ["Ga", 0.5, 0.8333, 0.172], ["Ga", 0.5, 0.3333, 0.172], ["Ga", 0.6667, 0.6667, 0.172], ["Ga", 0.8333, 1.0, 0.172], ["Ga", 0.6667, 0.1667, 0.172], ["Ga", 0.8333, 0.5, 0.172], ["Ga", 0.0, 0.8333, 0.172], ["Ga", 1.0, 0.3333, 0.172], ["N", 0.0, 0.5, 0.1861], ["N", 0.1667, 0.8333, 0.1861], ["N", 0.0, 0.0, 0.1861], ["N", 0.1667, 0.3333, 0.1861], ["N", 0.3333, 0.6667, 0.1861], ["N", 0.3333, 0.1667, 0.1861], ["N", 0.5, 0.5, 0.1861], ["N", 0.6667, 0.8333, 0.1861], ["N", 0.5, 0.0, 0.1861], ["N", 0.6667, 0.3333, 0.1861], ["N", 0.8333, 0.6667, 0.1861], ["N", 0.8333, 0.1667, 0.1861], ["Ga", 0.0, 0.5, 0.2293], ["Ga", 0.1667, 0.8333, 0.2293], ["Ga", 0.0, 0.0, 0.2293], ["Ga", 0.1667, 0.3333, 0.2293], ["Ga", 0.3333, 0.6667, 0.2293], ["Ga", 0.3333, 0.1667, 0.2293], ["Ga", 0.5, 0.5, 0.2293], ["Ga", 0.6667, 0.8333, 0.2293], ["Ga", 0.5, 0.0, 0.2293], ["Ga", 0.6667, 0.3333, 0.2293], ["Ga", 0.8333, 0.6667, 0.2293], ["Ga", 0.8333, 0.1667, 0.2293], ["N", 0.1667, 0.6667, 0.2435], ["N", 0.3333, 1.0, 0.2435], ["N", 0.1667, 0.1667, 0.2435], ["N", 0.3333, 0.5, 0.2435], ["N", 0.5, 0.8333, 0.2435], ["N", 0.5, 0.3333, 0.2435], ["N", 0.6667, 0.6667, 0.2435], ["N", 0.8333, 1.0, 0.2435], ["N", 0.6667, 0.1667, 0.2435], ["N", 0.8333, 0.5, 0.2435], ["N", 0.0, 0.8333, 0.2435], ["N", 1.0, 0.3333, 0.2435], ["H", 0.3333, 1.0, 0.266], ["H", 0.1667, 0.1667, 0.266], ["H", 0.3333, 0.5, 0.266], ["H", 0.5, 0.8333, 0.266], ["H", 0.6667, 0.6667, 0.266], ["H", 0.6667, 0.1667, 0.266], ["H", 0.8333, 0.5, 0.266], ["H", 0.0, 0.8333, 0.266], ["H", 1.0, 0.3333, 0.266], ["O", 0.8564, 0.7015, 0.9595], ["O", 0.4684, 0.9354, 0.9074], ["Ta", 0.6916, 0.5238, 0.7699], ["O", 0.7787, 0.1133, 0.6623], ["O", 0.968, 0.5122, 0.9582], ["O", 0.3189, 0.469, 0.7169], ["O", 0.4886, 0.0087, 0.9636], ["O", 0.3175, 0.3214, 0.9141], ["Ta", 0.8075, 0.3424, 0.9368], ["O", 0.8916, 0.6313, 0.7684], ["O", 0.6479, 0.5928, 0.7341], ["O", 0.8926, 0.6329, 0.8588], ["O", 0.2307, 0.1752, 0.7874], ["Ta", 0.1405, 0.1757, 0.682], ["O", 0.0182, 0.0083, 0.9547], ["O", 0.1565, 0.6862, 0.7763], ["O", 0.487, 0.9605, 0.6613], ["O", 0.9495, 0.8012, 0.9086], ["O", 0.3481, 0.572, 0.9033], ["O", 0.6905, 0.7042, 0.908], ["O", 0.5279, 0.0814, 0.8555], ["O", 0.1282, 0.7407, 0.7148], ["O", 0.7557, 0.3614, 0.8593], ["Ta", 0.7947, 0.0902, 0.7952], ["Pr", 0.322, 0.758, 0.8765], ["O", 0.6847, 0.8268, 0.6553], ["O", 0.4697, 0.1456, 0.798], ["O", 0.0049, 0.5134, 0.6586], ["O", 0.1447, 0.4375, 0.7923], ["O", 0.6717, 0.3442, 0.9613], ["Ta", 0.9429, 0.4972, 0.8749], ["O", 0.7378, 0.2032, 0.8144], ["O", 0.126, 0.9849, 0.8346], ["Pr", 0.3825, 0.4323, 0.867], ["O", 0.622, 0.627, 0.8494], ["O", 0.0105, 0.0283, 0.6594], ["O", 0.6948, 0.8363, 0.9627], ["O", 0.6834, 0.3435, 0.6595], ["O", 0.6416, 0.4127, 0.8054], ["Pr", 0.6228, 0.4215, 0.6962], ["O", 0.2141, 0.3545, 0.6599], ["O", 0.0803, 0.5299, 0.8455], ["O", 0.501, 0.5148, 0.6608], ["O", 0.6333, 0.2035, 0.9138], ["Ta", 0.8203, 0.8565, 0.934], ["Ta", 0.5496, 0.7153, 0.8201], ["O", 0.3585, 0.0101, 0.7493], ["Ta", 0.052, 0.0803, 0.8519], ["O", 0.2926, 0.6326, 0.6565], ["O", 0.9109, 0.3352, 0.8986], ["O", 0.2896, 0.6079, 0.9616], ["O", 0.4171, 0.4703, 0.809], ["O", 0.4447, 0.2739, 0.8429], ["Pr", 0.317, 0.9952, 0.697], ["O", 0.1497, 0.824, 0.6597], ["O", 0.6595, 0.1092, 0.7614], ["O", 0.8377, 0.5134, 0.9127], ["O", 0.4802, 0.339, 0.7604], ["Ta", 0.9959, 0.6862, 0.9339], ["O", 0.8094, 0.9913, 0.9129], ["O", 0.3087, 0.1624, 0.6617], ["O", 0.1463, 0.8054, 0.9581], ["O", 0.3573, 0.6144, 0.8412], ["O", 0.0219, 0.4418, 0.7391], ["Ta", 0.2227, 0.6079, 0.8102], ["O", 0.2867, 0.0498, 0.91], ["Ta", 0.3312, 0.488, 0.9406], ["O", 0.8803, 0.5492, 0.7102], ["O", 0.4116, 0.6969, 0.789], ["Ta", 0.606, 0.2442, 0.8349], ["Pr", 0.5758, 0.752, 0.7468], ["O", 0.5825, 0.854, 0.8475], ["Ta", 0.407, 0.3038, 0.8016], ["O", 0.4908, 0.5187, 0.9598], ["Pr", 0.2362, 0.9355, 0.7968], ["Ta", 0.1952, 0.1396, 0.9294], ["Ta", 0.372, 0.554, 0.6803], ["Pr", 0.1614, 0.3035, 0.754], ["O", 0.8397, 0.2197, 0.9595], ["O", 0.4915, 0.7374, 0.6972], ["O", 0.1839, 0.3087, 0.9583], ["Ta", 0.635, 0.934, 0.6773], ["O", 0.264, 0.7935, 0.8283], ["O", 0.7124, 0.3714, 0.7482], ["O", 0.0942, 0.6524, 0.9001], ["O", 0.9098, 0.101, 0.8275], ["O", 0.6746, 0.8958, 0.7925], ["Pr", 0.7107, 0.0683, 0.8797], ["Ta", 0.0226, 0.6053, 0.7447], ["O", 0.8523, 0.6649, 0.6591], ["O", 0.7004, 0.9727, 0.716], ["Ta", 0.5374, 0.1769, 0.7548], ["O", 0.0819, 0.0948, 0.8942], ["O", 0.9174, 0.1593, 0.7636], ["Ta", 0.7922, 0.7168, 0.873], ["O", 0.3353, 0.1474, 0.959], ["O", 0.545, 0.1792, 0.7119], ["O", 0.8635, 0.8924, 0.8589], ["Pr", 0.8297, 0.2308, 0.7185], ["O", 0.1831, 0.265, 0.8457], ["Ta", 0.9979, 0.655, 0.6776], ["O", 0.0318, 0.2249, 0.7064], ["O", 0.6536, 0.6617, 0.7889], ["O", 0.2034, 0.121, 0.7146], ["Ta", 0.4555, 0.0708, 0.9291]]}, "structure_after_r2scan": {"lattice_angstrom": [[9.567, 5.524, 0.0], [-9.567, 5.524, 0.0], [0.0, 0.0, 45.302]], "sites_fractional": [["Ga", 0.9983, 0.4969, 0.618], ["Ga", 0.1643, 0.8321, 0.619], ["Ga", 0.9985, 0.9996, 0.6187], ["Ga", 0.1704, 0.3347, 0.6189], ["Ga", 0.3281, 0.6635, 0.6175], ["Ga", 0.3309, 0.1659, 0.6217], ["Ga", 0.5009, 0.4975, 0.6195], ["Ga", 0.6675, 0.8281, 0.6159], ["Ga", 0.4959, 0.9946, 0.6206], ["Ga", 0.6684, 0.3315, 0.6209], ["Ga", 0.8333, 0.6642, 0.6183], ["Ga", 0.8234, 0.1567, 0.6227], ["N", 0.1637, 0.666, 0.6041], ["N", 0.3325, 0.9993, 0.6066], ["N", 0.1668, 0.1665, 0.6051], ["N", 0.3357, 0.4994, 0.6044], ["N", 0.498, 0.8302, 0.605], ["N", 0.4987, 0.3302, 0.6065], ["N", 0.6662, 0.6605, 0.6045], ["N", 0.8327, 0.9997, 0.6049], ["N", 0.6625, 0.161, 0.6062], ["N", 0.8328, 0.4977, 0.6044], ["N", 0.9989, 0.8339, 0.6049], ["N", 0.9955, 0.3257, 0.6076], ["Ga", 0.1661, 0.6669, 0.5615], ["Ga", 0.3337, 0.0006, 0.5628], ["Ga", 0.1673, 0.1667, 0.5623], ["Ga", 0.3341, 0.4998, 0.5617], ["Ga", 0.4994, 0.8335, 0.5619], ["Ga", 0.4998, 0.3326, 0.563], ["Ga", 0.6665, 0.665, 0.5615], ["Ga", 0.8342, 0.0014, 0.562], ["Ga", 0.6664, 0.166, 0.5629], ["Ga", 0.8328, 0.4994, 0.5619], ["Ga", 0.9999, 0.8336, 0.5619], ["Ga", 0.9988, 0.3313, 0.5629], ["N", 0.0, 0.5, 0.5479], ["N", 0.1667, 0.8333, 0.5479], ["N", 0.0, 0.0, 0.5479], ["N", 0.1667, 0.3333, 0.5479], ["N", 0.3333, 0.6667, 0.5479], ["N", 0.3333, 0.1667, 0.5479], ["N", 0.5, 0.5, 0.5479], ["N", 0.6667, 0.8333, 0.5479], ["N", 0.5, 0.0, 0.5479], ["N", 0.6667, 0.3333, 0.5479], ["N", 0.8333, 0.6667, 0.5479], ["N", 0.8333, 0.1667, 0.5479], ["Ga", 0.0, 0.5, 0.5047], ["Ga", 0.1667, 0.8333, 0.5047], ["Ga", 0.0, 0.0, 0.5047], ["Ga", 0.1667, 0.3333, 0.5047], ["Ga", 0.3333, 0.6667, 0.5047], ["Ga", 0.3333, 0.1667, 0.5047], ["Ga", 0.5, 0.5, 0.5047], ["Ga", 0.6667, 0.8333, 0.5047], ["Ga", 0.5, 0.0, 0.5047], ["Ga", 0.6667, 0.3333, 0.5047], ["Ga", 0.8333, 0.6667, 0.5047], ["Ga", 0.8333, 0.1667, 0.5047], ["N", 0.1667, 0.6667, 0.4906], ["N", 0.3333, 1.0, 0.4906], ["N", 0.1667, 0.1667, 0.4906], ["N", 0.3333, 0.5, 0.4906], ["N", 0.5, 0.8333, 0.4906], ["N", 0.5, 0.3333, 0.4906], ["N", 0.6667, 0.6667, 0.4906], ["N", 0.8333, 1.0, 0.4906], ["N", 0.6667, 0.1667, 0.4906], ["N", 0.8333, 0.5, 0.4906], ["N", 0.0, 0.8333, 0.4906], ["N", 1.0, 0.3333, 0.4906], ["Ga", 0.1667, 0.6667, 0.4474], ["Ga", 0.3333, 1.0, 0.4474], ["Ga", 0.1667, 0.1667, 0.4474], ["Ga", 0.3333, 0.5, 0.4474], ["Ga", 0.5, 0.8333, 0.4474], ["Ga", 0.5, 0.3333, 0.4474], ["Ga", 0.6667, 0.6667, 0.4474], ["Ga", 0.8333, 1.0, 0.4474], ["Ga", 0.6667, 0.1667, 0.4474], ["Ga", 0.8333, 0.5, 0.4474], ["Ga", 0.0, 0.8333, 0.4474], ["Ga", 1.0, 0.3333, 0.4474], ["N", 0.0, 0.5, 0.4332], ["N", 0.1667, 0.8333, 0.4332], ["N", 0.0, 0.0, 0.4332], ["N", 0.1667, 0.3333, 0.4332], ["N", 0.3333, 0.6667, 0.4332], ["N", 0.3333, 0.1667, 0.4332], ["N", 0.5, 0.5, 0.4332], ["N", 0.6667, 0.8333, 0.4332], ["N", 0.5, 0.0, 0.4332], ["N", 0.6667, 0.3333, 0.4332], ["N", 0.8333, 0.6667, 0.4332], ["N", 0.8333, 0.1667, 0.4332], ["Ga", 0.0, 0.5, 0.39], ["Ga", 0.1667, 0.8333, 0.39], ["Ga", 0.0, 0.0, 0.39], ["Ga", 0.1667, 0.3333, 0.39], ["Ga", 0.3333, 0.6667, 0.39], ["Ga", 0.3333, 0.1667, 0.39], ["Ga", 0.5, 0.5, 0.39], ["Ga", 0.6667, 0.8333, 0.39], ["Ga", 0.5, 0.0, 0.39], ["Ga", 0.6667, 0.3333, 0.39], ["Ga", 0.8333, 0.6667, 0.39], ["Ga", 0.8333, 0.1667, 0.39], ["N", 0.1667, 0.6667, 0.3759], ["N", 0.3333, 1.0, 0.3759], ["N", 0.1667, 0.1667, 0.3759], ["N", 0.3333, 0.5, 0.3759], ["N", 0.5, 0.8333, 0.3759], ["N", 0.5, 0.3333, 0.3759], ["N", 0.6667, 0.6667, 0.3759], ["N", 0.8333, 1.0, 0.3759], ["N", 0.6667, 0.1667, 0.3759], ["N", 0.8333, 0.5, 0.3759], ["N", 0.0, 0.8333, 0.3759], ["N", 1.0, 0.3333, 0.3759], ["H", 0.3333, 1.0, 0.3534], ["H", 0.1667, 0.1667, 0.3534], ["H", 0.3333, 0.5, 0.3534], ["H", 0.5, 0.8333, 0.3534], ["H", 0.6667, 0.6667, 0.3534], ["H", 0.6667, 0.1667, 0.3534], ["H", 0.8333, 0.5, 0.3534], ["H", 0.0, 0.8333, 0.3534], ["H", 1.0, 0.3333, 0.3534], ["Ga", 0.0008, 0.5049, 0.9995], ["Ga", 0.1669, 0.8348, 0.9986], ["Ga", 0.0058, 0.0055, 0.9973], ["Ga", 0.166, 0.3364, 0.0012], ["Ga", 0.333, 0.6679, 0.0007], ["Ga", 0.3334, 0.1687, 0.0016], ["Ga", 0.5005, 0.5025, 0.0002], ["Ga", 0.6693, 0.8365, 0.0016], ["Ga", 0.5002, 0.0038, 0.0002], ["Ga", 0.668, 0.336, 0.9997], ["Ga", 0.8347, 0.6711, 0.9996], ["Ga", 0.8364, 0.1731, 0.0001], ["N", 0.167, 0.6698, 0.0139], ["N", 0.3318, 0.9999, 0.0141], ["N", 0.1651, 0.1689, 0.0144], ["N", 0.3346, 0.5021, 0.0152], ["N", 0.501, 0.8368, 0.0135], ["N", 0.5014, 0.3357, 0.0138], ["N", 0.6678, 0.6678, 0.0143], ["N", 0.8399, 0.0069, 0.0133], ["N", 0.6671, 0.1683, 0.0142], ["N", 0.8342, 0.5045, 0.014], ["N", 0.0026, 0.8393, 0.0133], ["N", 0.0015, 0.3402, 0.0146], ["Ga", 0.1662, 0.6669, 0.057], ["Ga", 0.3326, 0.9992, 0.0571], ["Ga", 0.1654, 0.1663, 0.0572], ["Ga", 0.3335, 0.5, 0.0576], ["Ga", 0.4999, 0.8338, 0.0571], ["Ga", 0.5006, 0.334, 0.0571], ["Ga", 0.667, 0.6662, 0.0573], ["Ga", 0.8356, 0.0018, 0.0567], ["Ga", 0.6668, 0.167, 0.0571], ["Ga", 0.8336, 0.5008, 0.0569], ["Ga", 0.0006, 0.8347, 0.0565], ["Ga", 0.0004, 0.3347, 0.0573], ["N", 0.0, 0.5, 0.0715], ["N", 0.1667, 0.8333, 0.0715], ["N", 0.0, 0.0, 0.0715], ["N", 0.1667, 0.3333, 0.0715], ["N", 0.3333, 0.6667, 0.0715], ["N", 0.3333, 0.1667, 0.0715], ["N", 0.5, 0.5, 0.0715], ["N", 0.6667, 0.8333, 0.0715], ["N", 0.5, 0.0, 0.0715], ["N", 0.6667, 0.3333, 0.0715], ["N", 0.8333, 0.6667, 0.0715], ["N", 0.8333, 0.1667, 0.0715], ["Ga", 0.0, 0.5, 0.1147], ["Ga", 0.1667, 0.8333, 0.1147], ["Ga", 0.0, 0.0, 0.1147], ["Ga", 0.1667, 0.3333, 0.1147], ["Ga", 0.3333, 0.6667, 0.1147], ["Ga", 0.3333, 0.1667, 0.1147], ["Ga", 0.5, 0.5, 0.1147], ["Ga", 0.6667, 0.8333, 0.1147], ["Ga", 0.5, 0.0, 0.1147], ["Ga", 0.6667, 0.3333, 0.1147], ["Ga", 0.8333, 0.6667, 0.1147], ["Ga", 0.8333, 0.1667, 0.1147], ["N", 0.1667, 0.6667, 0.1288], ["N", 0.3333, 1.0, 0.1288], ["N", 0.1667, 0.1667, 0.1288], ["N", 0.3333, 0.5, 0.1288], ["N", 0.5, 0.8333, 0.1288], ["N", 0.5, 0.3333, 0.1288], ["N", 0.6667, 0.6667, 0.1288], ["N", 0.8333, 1.0, 0.1288], ["N", 0.6667, 0.1667, 0.1288], ["N", 0.8333, 0.5, 0.1288], ["N", 0.0, 0.8333, 0.1288], ["N", 1.0, 0.3333, 0.1288], ["Ga", 0.1667, 0.6667, 0.172], ["Ga", 0.3333, 1.0, 0.172], ["Ga", 0.1667, 0.1667, 0.172], ["Ga", 0.3333, 0.5, 0.172], ["Ga", 0.5, 0.8333, 0.172], ["Ga", 0.5, 0.3333, 0.172], ["Ga", 0.6667, 0.6667, 0.172], ["Ga", 0.8333, 1.0, 0.172], ["Ga", 0.6667, 0.1667, 0.172], ["Ga", 0.8333, 0.5, 0.172], ["Ga", 0.0, 0.8333, 0.172], ["Ga", 1.0, 0.3333, 0.172], ["N", 0.0, 0.5, 0.1861], ["N", 0.1667, 0.8333, 0.1861], ["N", 0.0, 0.0, 0.1861], ["N", 0.1667, 0.3333, 0.1861], ["N", 0.3333, 0.6667, 0.1861], ["N", 0.3333, 0.1667, 0.1861], ["N", 0.5, 0.5, 0.1861], ["N", 0.6667, 0.8333, 0.1861], ["N", 0.5, 0.0, 0.1861], ["N", 0.6667, 0.3333, 0.1861], ["N", 0.8333, 0.6667, 0.1861], ["N", 0.8333, 0.1667, 0.1861], ["Ga", 0.0, 0.5, 0.2293], ["Ga", 0.1667, 0.8333, 0.2293], ["Ga", 0.0, 0.0, 0.2293], ["Ga", 0.1667, 0.3333, 0.2293], ["Ga", 0.3333, 0.6667, 0.2293], ["Ga", 0.3333, 0.1667, 0.2293], ["Ga", 0.5, 0.5, 0.2293], ["Ga", 0.6667, 0.8333, 0.2293], ["Ga", 0.5, 0.0, 0.2293], ["Ga", 0.6667, 0.3333, 0.2293], ["Ga", 0.8333, 0.6667, 0.2293], ["Ga", 0.8333, 0.1667, 0.2293], ["N", 0.1667, 0.6667, 0.2435], ["N", 0.3333, 1.0, 0.2435], ["N", 0.1667, 0.1667, 0.2435], ["N", 0.3333, 0.5, 0.2435], ["N", 0.5, 0.8333, 0.2435], ["N", 0.5, 0.3333, 0.2435], ["N", 0.6667, 0.6667, 0.2435], ["N", 0.8333, 1.0, 0.2435], ["N", 0.6667, 0.1667, 0.2435], ["N", 0.8333, 0.5, 0.2435], ["N", 0.0, 0.8333, 0.2435], ["N", 1.0, 0.3333, 0.2435], ["H", 0.3333, 1.0, 0.266], ["H", 0.1667, 0.1667, 0.266], ["H", 0.3333, 0.5, 0.266], ["H", 0.5, 0.8333, 0.266], ["H", 0.6667, 0.6667, 0.266], ["H", 0.6667, 0.1667, 0.266], ["H", 0.8333, 0.5, 0.266], ["H", 0.0, 0.8333, 0.266], ["H", 1.0, 0.3333, 0.266], ["O", 0.8566, 0.6994, 0.9589], ["O", 0.4934, 0.8987, 0.9056], ["Ta", 0.6795, 0.5025, 0.773], ["O", 0.7691, 0.1035, 0.663], ["O", 0.9779, 0.5148, 0.9582], ["O", 0.3087, 0.4479, 0.7163], ["O", 0.4851, 0.0192, 0.9598], ["O", 0.3023, 0.3095, 0.9157], ["Ta", 0.8245, 0.3381, 0.9367], ["O", 0.8798, 0.6107, 0.7697], ["O", 0.6309, 0.5709, 0.7366], ["O", 0.8885, 0.6264, 0.8588], ["O", 0.2158, 0.1526, 0.7845], ["Ta", 0.135, 0.17, 0.6821], ["O", 0.0188, 0.0058, 0.9533], ["O", 0.1489, 0.6707, 0.7758], ["O", 0.479, 0.9542, 0.6624], ["O", 0.95, 0.7989, 0.9078], ["O", 0.3315, 0.558, 0.9021], ["O", 0.6918, 0.7072, 0.9083], ["O", 0.5207, 0.0899, 0.8673], ["O", 0.1194, 0.7375, 0.7157], ["O", 0.7653, 0.3505, 0.8588], ["Ta", 0.7847, 0.0756, 0.7949], ["Pr", 0.3187, 0.737, 0.875], ["O", 0.6749, 0.8195, 0.6562], ["O", 0.4492, 0.129, 0.8022], ["O", 0.0048, 0.5154, 0.6587], ["O", 0.1466, 0.4244, 0.7909], ["O", 0.6832, 0.3409, 0.9595], ["Ta", 0.948, 0.4961, 0.8748], ["O", 0.6956, 0.1357, 0.8226], ["O", 0.1146, 0.9569, 0.8326], ["Pr", 0.3761, 0.42, 0.869], ["O", 0.6124, 0.611, 0.8521], ["O", 0.0059, 0.0233, 0.6593], ["O", 0.7022, 0.8475, 0.9623], ["O", 0.6836, 0.339, 0.66], ["O", 0.6514, 0.3883, 0.8068], ["Pr", 0.6183, 0.4098, 0.6985], ["O", 0.2109, 0.3486, 0.6598], ["O", 0.0837, 0.5271, 0.8443], ["O", 0.501, 0.5073, 0.662], ["O", 0.6717, 0.1852, 0.913], ["Ta", 0.8253, 0.8613, 0.9336], ["Ta", 0.5435, 0.6891, 0.8199], ["O", 0.3569, 0.9984, 0.7502], ["Ta", 0.0536, 0.0658, 0.8486], ["O", 0.2934, 0.6265, 0.6571], ["O", 0.9425, 0.3545, 0.9], ["O", 0.3218, 0.6416, 0.9606], ["O", 0.4287, 0.4582, 0.8085], ["O", 0.4512, 0.2731, 0.8469], ["Pr", 0.3114, 0.9899, 0.6977], ["O", 0.1508, 0.8228, 0.6602], ["O", 0.66, 0.1176, 0.7662], ["O", 0.8407, 0.5089, 0.9123], ["O", 0.4724, 0.3198, 0.765], ["Ta", 0.9955, 0.6823, 0.9335], ["O", 0.8254, 0.9979, 0.9114], ["O", 0.3059, 0.1566, 0.6622], ["O", 0.1437, 0.8057, 0.9579], ["O", 0.3499, 0.5889, 0.8401], ["O", 0.0116, 0.4308, 0.7391], ["Ta", 0.2196, 0.5937, 0.8091], ["O", 0.3112, 0.0463, 0.9113], ["Ta", 0.3245, 0.4932, 0.9417], ["O", 0.8727, 0.5447, 0.7099], ["O", 0.412, 0.6791, 0.7881], ["Ta", 0.5999, 0.2302, 0.8389], ["Pr", 0.5757, 0.7399, 0.7478], ["O", 0.5718, 0.8334, 0.8457], ["Ta", 0.3747, 0.2729, 0.8068], ["O", 0.4816, 0.5068, 0.9597], ["Pr", 0.2258, 0.9113, 0.7952], ["Ta", 0.2029, 0.1218, 0.9276], ["Ta", 0.3697, 0.5447, 0.6811], ["Pr", 0.1495, 0.2832, 0.7528], ["O", 0.8532, 0.2194, 0.9608], ["O", 0.4868, 0.7259, 0.6989], ["O", 0.1684, 0.345, 0.9604], ["Ta", 0.6258, 0.9267, 0.6786], ["O", 0.2762, 0.785, 0.8264], ["O", 0.7031, 0.3615, 0.7469], ["O", 0.0987, 0.6584, 0.8991], ["O", 0.912, 0.0975, 0.8264], ["O", 0.6787, 0.8849, 0.7907], ["Pr", 0.7139, 0.0349, 0.8734], ["Ta", 0.0103, 0.5931, 0.7447], ["O", 0.8536, 0.669, 0.659], ["O", 0.6861, 0.9651, 0.7178], ["Ta", 0.5251, 0.1708, 0.7577], ["O", 0.0947, 0.0854, 0.889], ["O", 0.9089, 0.1508, 0.763], ["Ta", 0.7917, 0.7124, 0.8735], ["O", 0.3012, 0.1573, 0.9622], ["O", 0.5369, 0.1708, 0.7141], ["O", 0.8578, 0.8859, 0.8576], ["Pr", 0.8166, 0.2202, 0.721], ["O", 0.2084, 0.2445, 0.8376], ["Ta", 0.9951, 0.6547, 0.678], ["O", 0.0212, 0.213, 0.7058], ["O", 0.6619, 0.6542, 0.7913], ["O", 0.1967, 0.1127, 0.7148], ["Ta", 0.485, 0.0487, 0.9202]]}, "definitions": "The barrier for holes is the channel's valence edge less the insulator's, and that for electrons is the insulator's conduction edge less the channel's. By our own rule, the glass's valence edge passes over one filled level for every 20 anions, which in oxides usually puts it 0.2 to 0.7 eV under the highest, and with nitrogen can put it further. Its conduction edge passes over up to as many empty levels that are spread over fewer than ten atoms.", "run_times": ["r²SCAN and HSE06 on the channel's crystal in our DFT code (4 atoms): 11 s on 16 vCPUs (Intel Xeon).", "melt, quench and vibrations of the glass with PET-MAD, 6 runs (96 atoms): 1,158 to 1,336 s each on 4 vCPUs (Intel Xeon).", "r²SCAN relaxation of the glass in our DFT code, 6 runs (96 atoms): 269 to 815 s each on 16 vCPUs (Intel Xeon).", "levels of the glass in our DFT code, once with HSE06 and twice with dielectric-dependent PBE0, 6 runs (96 atoms): 263 to 403 s each on 16 vCPUs (Intel Xeon).", "melt and quench of the insulator on the channel with PET-MAD, 10 runs (273 atoms): 866 to 1,313 s each on 16 vCPUs (AMD EPYC, Intel Xeon).", "r²SCAN relaxation of the stack in our DFT code, 10 runs (363 atoms): 395 to 1,153 s each on 16 vCPUs (Intel Xeon)."]}